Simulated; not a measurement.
{"material": "amorphous SiO₂/largely crystalline HfO₂ with an oxide layer of Tl, at 3.6×10¹⁴ cations/cm²", "family": "thinner and thicker dipole layers between amorphous silica and largely crystalline hafnia", "design": {"dopant": "Tl", "codopant": null, "share": 50, "cations": 4}, "added_cations_1e14_per_cm2": {"Tl": 3.63}, "method": "Learned potentials made this structure. NEP89 quenched the two films, and PET-MAD relaxed them, and then, with every mass set to 25 u, melted the middle of the stack at 5000 K, held it at 3200 K for 4.5 ps, cooled it to 1400 K in 9 ps and then to 100 K, and relaxed it. r²SCAN at 500 eV (PAW, Γ point, dipole correction) then relaxed it for up to 12 steps, towards 0.12 eV/Å. Atoms tagged 0 stayed where the potentials put them, and those tagged 2 moved as one body. The undoped stacks' and crystalline oxides' values were calculated beforehand in the DFT code, with the same PAW files. A threshold shift is the vacuum step of a blank, which is the same stack with a layer of HfO₂, less this stack's. The blank's layer has as many cations as this one. What HSE06 adds to the blank is taken from a blank with eight. No cell was tested for whether bonds still join the silica to the hafnia.", "check_against_measurements": "At this dose the method failed its check. With La, Al and Y, mean shifts from the blank were 0.165 V off, where predicting no shift gives 0.166, though the three came out in the measured order. From the stack with no layer, which wasn't the check's zero, they were 0.05 V off. The measured values were interpolated or scaled from other doses, and the other elements and quantities are unchecked at this one. No measured shift was compared for Tl.", "limits": "There is no silicon channel, gate metal or fixed charge, and the layer was put at the interface by hand. The potentials have no explicit long-range electrostatics. PET-MAD's energies favour large dipoles more than r²SCAN's do, so it probably exaggerates differences between layers. The slab's free faces can set its gap. The melt's height is fixed by an assumed volume for each oxide, which the added thickness mostly repeats.", "note": "This is one small glass. Its step scatters from glass to glass by 0.6 to 1.2 V, depending on the layer, so only the mean of many is a prediction. A state's shares are as the DFT code divides it among the atoms, and another division would give other shares.", "zero_of_the_shifts": "The blank only adds HfO₂ to HfO₂, which should shift nothing, yet its vacuum step lies 0.21 ± 0.05 V from that of the stack with no layer, for an unknown cause. So the zero of these shifts is unsure by about that much, and those from the blank were mostly more negative than the measured ones.", "threshold_shift_of_all_cells_V": {"mean": -0.675, "standard_error": 0.078, "cells": 127, "mean_from_the_stack_with_no_layer": -0.463}, "r2SCAN": {"vacuum_step_hafnia_less_silica_eV": -0.808, "slab_gap_eV": 3.631, "highest_filled_state_shares": {"O": 0.63, "Si": 0.0, "Hf": 0.04, "Tl": 0.32}, "lowest_empty_state_shares": {"O": 0.35, "Si": 0.01, "Hf": 0.25, "Tl": 0.4}, "threshold_shift_V": -1.044, "largest_force_left_eV_per_angstrom": 0.119, "dopants": {"Tl": {"effective_coordination_number": 3.57, "oxygen_bond_angstrom": 2.651, "share_of_its_oxygens_on_Si": 0.5, "share_of_its_oxygens_on_Hf": 0.79}}, "Si_O_Si_bridges": 43, "oxygens_on_one_Si": 10, "O_O_bonds": 0}, "structure_from_the_learned_potentials": {"cell_angstrom": [10.5, 10.5, 28.0], "elements": "O O O O Si O Si O O O O O Si O O Si Si Si O Si Si O O O Si O Si O O Si O O O Si O O O O O Si Si O O Si O O O O O Si Si O O O O O O Si Si O Si O O O Si Si O O Si O O Si O O Hf Hf O O O O O O O O O Hf Hf O Hf O Hf Hf Hf Hf O O Hf O Hf O O O O O O O O Hf Hf O Hf Hf Hf O O O Hf O O O O O O Hf O Hf O O O O O O Hf Hf O O O Hf O O O O Hf Hf Tl O Tl Tl O Tl", "tags": "101100001101111010111001000011101101111100010001011101000000111001010010112112121122211212111222212212111212222211222221211211111212212111122212111111", "positions_angstrom": [[3.747, 8.371, 10.114], [8.443, 6.073, 7.856], [6.757, 6.828, 13.178], [5.088, 10.312, 11.689], [9.724, 2.888, 8.338], [2.887, 0.908, 8.042], [4.263, 3.494, 7.01], [10.034, 6.24, 5.846], [0.861, 9.478, 10.059], [2.49, 1.371, 10.43], [4.219, 4.968, 6.343], [9.003, 5.957, 10.593], [3.543, 1.749, 9.224], [5.478, 6.597, 10.609], [1.935, 6.022, 12.822], [7.697, 0.242, 5.867], [2.171, 2.334, 16.088], [8.454, 5.959, 6.223], [6.87, 1.789, 11.076], [3.054, 5.09, 12.1], [5.436, 6.692, 12.282], [3.634, 6.554, 8.205], [2.22, 6.694, 6.04], [0.341, 4.074, 11.681], [1.938, 1.7, 6.956], [7.77, 4.581, 5.633], [6.352, 8.117, 6.127], [4.83, 7.526, 5.983], [7.452, 4.108, 9.474], [5.981, 0.54, 10.557], [8.325, 3.741, 11.843], [3.028, 2.708, 6.254], [8.921, 8.77, 9.019], [8.654, 5.223, 9.192], [8.655, 2.882, 7.15], [9.07, 2.095, 9.642], [4.476, 7.991, 12.621], [0.628, 5.589, 15.108], [2.042, 1.816, 14.559], [7.912, 2.891, 10.512], [7.491, 9.409, 8.51], [9.236, 10.458, 5.424], [0.541, 7.594, 7.941], [1.564, 0.104, 11.013], [6.641, 9.567, 5.395], [3.904, 3.24, 8.602], [10.012, 4.357, 8.972], [6.828, 9.866, 9.889], [6.643, 8.289, 7.71], [4.011, 6.77, 9.791], [9.482, 4.906, 11.776], [2.58, 9.752, 11.978], [7.672, 0.173, 7.501], [0.546, 0.873, 11.982], [0.144, 10.117, 7.708], [0.609, 8.67, 5.54], [5.844, 3.1, 6.839], [0.024, 8.908, 8.789], [0.727, 7.261, 6.341], [7.322, 1.73, 5.315], [0.621, 6.384, 13.647], [2.816, 3.542, 12.39], [3.08, 5.684, 10.571], [1.306, 0.767, 5.783], [0.179, 10.134, 6.078], [3.999, 9.1, 11.557], [0.671, 2.4, 7.756], [9.66, 5.923, 13.054], [3.73, 6.478, 6.607], [7.495, 7.1, 5.581], [4.992, 1.141, 9.47], [7.357, 3.101, 6.222], [7.538, 5.843, 18.599], [0.891, 3.268, 16.503], [7.448, 7.112, 22.257], [0.497, 3.689, 18.533], [9.314, 0.214, 17.281], [8.596, 1.862, 22.685], [6.064, 6.968, 16.292], [8.922, 3.614, 20.872], [7.466, 1.731, 18.851], [0.658, 7.016, 17.983], [3.346, 5.359, 22.682], [0.948, 3.61, 20.679], [0.909, 8.862, 22.637], [0.784, 10.468, 18.185], [9.724, 4.105, 15.497], [8.597, 8.86, 22.685], [5.939, 7.085, 18.299], [6.197, 3.614, 20.672], [7.466, 3.682, 18.592], [4.085, 3.733, 18.199], [2.619, 7.284, 18.795], [7.448, 3.612, 22.258], [3.352, 8.866, 22.681], [6.156, 8.864, 22.626], [4.788, 8.864, 21.152], [0.676, 7.908, 14.102], [10.04, 8.863, 21.163], [3.351, 1.863, 22.681], [4.582, 8.407, 18.985], [3.667, 3.612, 20.864], [9.824, 9.014, 19.106], [7.873, 4.782, 15.089], [2.104, 9.131, 18.825], [3.672, 7.113, 20.872], [4.542, 5.403, 12.754], [4.787, 1.864, 21.151], [7.451, 0.111, 22.258], [0.907, 1.864, 22.64], [10.039, 1.863, 21.164], [2.201, 3.611, 22.262], [8.161, 10.402, 18.781], [2.142, 1.166, 17.224], [8.92, 7.116, 20.867], [6.151, 5.363, 22.629], [2.201, 7.112, 22.262], [6.198, 7.111, 20.67], [0.95, 7.115, 20.678], [4.643, 5.603, 19.001], [3.671, 0.115, 20.865], [9.087, 7.196, 16.301], [9.942, 5.283, 19.138], [2.206, 0.112, 22.263], [10.472, 1.797, 19.077], [9.146, 7.124, 18.377], [2.918, 7.264, 16.811], [9.084, 3.665, 17.364], [2.256, 4.6, 18.478], [0.904, 5.367, 22.63], [3.546, 3.163, 16.314], [8.594, 5.365, 22.681], [4.785, 5.362, 21.154], [1.077, 2.577, 12.843], [6.155, 1.865, 22.625], [4.438, 2.032, 19.077], [10.037, 2.85, 14.081], [7.507, 6.656, 15.076], [7.415, 8.542, 18.377], [8.924, 0.112, 20.872], [0.95, 0.111, 20.682], [6.199, 0.112, 20.672], [1.082, 7.518, 16.14], [10.035, 5.366, 21.157], [9.51, 10.247, 14.88], [0.9, 9.462, 16.341], [3.035, 9.831, 14.814], [5.533, 3.322, 14.639], [5.974, 3.799, 17.401], [4.684, 0.142, 17.69]]}, "structure_after_r2SCAN": {"cell_angstrom": [10.5, 10.5, 28.0], "elements": "O O O O Si O Si O O O O O Si O O Si Si Si O Si Si O O O Si O Si O O Si O O O Si O O O O O Si Si O O Si O O O O O Si Si O O O O O O Si Si O Si O O O Si Si O O Si O O Si O O Hf Hf O O O O O O O O O Hf Hf O Hf O Hf Hf Hf Hf O O Hf O Hf O O O O O O O O Hf Hf O Hf Hf Hf O O O Hf O O O O O O Hf O Hf O O O O O O Hf Hf O O O Hf O O O O Hf Hf Tl O Tl Tl O Tl", "tags": "101100001101111010111001000011101101111100010001011101000000111001010010112112121122211212111222212212111212222211222221211211111212212111122212111111", "positions_angstrom": [[3.731, 8.412, 10.086], [8.443, 6.073, 7.856], [6.725, 6.903, 13.142], [5.059, 10.341, 11.658], [9.724, 2.888, 8.338], [2.887, 0.908, 8.042], [4.263, 3.494, 7.01], [10.034, 6.24, 5.846], [0.845, 9.5, 10.058], [2.522, 1.361, 10.422], [4.219, 4.968, 6.343], [8.984, 5.986, 10.579], [3.559, 1.745, 9.217], [5.442, 6.617, 10.596], [1.892, 6.027, 12.901], [7.697, 0.242, 5.867], [2.067, 2.499, 16.099], [8.454, 5.959, 6.223], [6.858, 1.799, 11.057], [3.014, 5.138, 12.125], [5.399, 6.726, 12.268], [3.634, 6.554, 8.205], [2.22, 6.694, 6.04], [0.309, 4.12, 11.64], [1.938, 1.7, 6.956], [7.77, 4.581, 5.633], [6.352, 8.117, 6.127], [4.83, 7.526, 5.983], [7.451, 4.115, 9.46], [5.977, 0.548, 10.539], [8.303, 3.773, 11.831], [3.028, 2.708, 6.254], [8.92, 8.767, 9.002], [8.655, 5.227, 9.192], [8.655, 2.882, 7.15], [9.062, 2.103, 9.64], [4.431, 8.019, 12.598], [0.497, 5.747, 15.165], [1.96, 1.962, 14.577], [7.903, 2.906, 10.508], [7.491, 9.409, 8.51], [9.236, 10.458, 5.424], [0.541, 7.594, 7.941], [1.552, 0.133, 11.014], [6.641, 9.567, 5.395], [3.904, 3.24, 8.602], [10.012, 4.357, 8.972], [6.834, 9.866, 9.89], [6.643, 8.289, 7.71], [3.98, 6.803, 9.794], [9.454, 4.948, 11.774], [2.551, 9.767, 11.973], [7.672, 0.173, 7.501], [0.539, 0.929, 11.963], [0.144, 10.117, 7.708], [0.609, 8.67, 5.54], [5.844, 3.1, 6.839], [0.024, 8.908, 8.789], [0.727, 7.261, 6.341], [7.322, 1.73, 5.315], [0.569, 6.476, 13.667], [2.772, 3.582, 12.368], [3.016, 5.769, 10.604], [1.306, 0.767, 5.783], [0.179, 10.134, 6.078], [3.968, 9.13, 11.54], [0.671, 2.4, 7.756], [9.632, 5.958, 13.053], [3.73, 6.478, 6.607], [7.495, 7.1, 5.581], [5.013, 1.131, 9.416], [7.357, 3.101, 6.222], [7.368, 6.1, 18.613], [0.758, 3.397, 16.505], [7.287, 7.362, 22.244], [0.345, 3.927, 18.519], [9.148, 0.472, 17.281], [8.435, 2.112, 22.672], [5.949, 7.154, 16.254], [8.761, 3.863, 20.859], [7.338, 1.995, 18.86], [0.493, 7.244, 17.993], [3.185, 5.608, 22.67], [0.787, 3.859, 20.666], [0.748, 9.111, 22.625], [0.628, 10.697, 18.168], [9.627, 4.236, 15.466], [8.436, 9.11, 22.672], [5.783, 7.337, 18.267], [6.036, 3.864, 20.66], [7.356, 3.945, 18.607], [3.946, 3.978, 18.197], [2.455, 7.517, 18.787], [7.287, 3.862, 22.246], [3.191, 9.115, 22.668], [5.995, 9.113, 22.613], [4.627, 9.114, 21.139], [0.619, 8.021, 14.054], [9.879, 9.112, 21.15], [3.19, 2.112, 22.668], [4.435, 8.662, 18.97], [3.506, 3.862, 20.851], [9.663, 9.258, 19.089], [7.782, 4.967, 15.103], [1.941, 9.362, 18.817], [3.511, 7.362, 20.859], [4.51, 5.444, 12.759], [4.626, 2.114, 21.139], [7.29, 0.36, 22.245], [0.746, 2.113, 22.627], [9.878, 2.113, 21.151], [2.04, 3.86, 22.249], [7.989, 10.649, 18.774], [2.06, 1.321, 17.221], [8.759, 7.365, 20.854], [5.99, 5.613, 22.616], [2.04, 7.362, 22.25], [6.037, 7.36, 20.658], [0.789, 7.365, 20.665], [4.461, 5.873, 18.979], [3.51, 0.365, 20.852], [8.959, 7.444, 16.289], [9.762, 5.508, 19.126], [2.045, 0.361, 22.251], [10.35, 2.032, 19.058], [8.99, 7.365, 18.374], [2.737, 7.512, 16.802], [8.956, 3.904, 17.351], [2.1, 4.829, 18.442], [0.742, 5.616, 22.617], [3.41, 3.378, 16.33], [8.433, 5.615, 22.669], [4.624, 5.611, 21.141], [1.029, 2.645, 12.835], [5.994, 2.115, 22.612], [4.273, 2.268, 19.061], [9.972, 2.975, 14.06], [7.407, 6.834, 15.069], [7.248, 8.788, 18.344], [8.763, 0.362, 20.86], [0.789, 0.361, 20.67], [6.038, 0.361, 20.659], [0.894, 7.728, 16.139], [9.874, 5.615, 21.145], [9.297, 10.427, 14.913], [0.712, 9.676, 16.317], [2.925, 9.958, 14.799], [5.538, 3.405, 14.8], [5.85, 4.047, 17.425], [4.539, 0.379, 17.68]]}, "run_times": ["melt and quench of 2 cells with the learned potential PET-MAD, 64 runs (150 atoms): 1,851 to 4,333 s each on 4 vCPUs (AMD EPYC, Intel Xeon).", "r²SCAN relaxation, 127 runs (150 atoms): 107 to 1,980 s each on 16 vCPUs (AMD EPYC, Intel Xeon).", "HSE06 single point, 4 runs (150 atoms): 478 to 861 s each on 16 vCPUs (AMD EPYC, Intel Xeon)."]}